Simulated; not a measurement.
{"formula": "RaSrCaMoO6", "space_group": "F-43m", "property": "spin–orbit splittings at the band edges", "method": {"name": "r²SCAN with spin–orbit coupling", "program": "dft", "known_error": "In our tests on 11 semiconductors with no atom heavier than tellurium, r²SCAN's split-off energies were typically 5% under the measured ones (in Carrier and Wei, arXiv:cond-mat/0403409), while its gaps are usually too narrow, and its spin splittings have had only one test against measurement (Sakano et al., arXiv:1205.3005)."}, "notes": ["The bands, and so the gap, were made self-consistent with spin–orbit coupling, with no atom moved.", "The remaining notes are on the crystal's structure and ground state.", "Nearly all the compounds of Ra from which the hull is built are copies of like elements' compounds, so a missing competing phase is likelier than usual.", "The gap in r²SCAN is typically 20 to 30% too narrow, by our tests."], "values": {"r²SCAN_gap_without_the_coupling_eV": 2.49, "r²SCAN_gap_with_the_coupling_eV": 2.49, "valence_top_at": "Γ", "conduction_bottom_at": "X", "valence_split_off_energy_eV": 0.018, "valence_spin_splitting_meV": 0, "conduction_spin_splitting_meV": 0, "conduction_spin_splitting_coefficient_α_eV_Å": "under 0.05"}, "structure": {"cell": {"a": 8.374}, "sites": [["Ra", "4a", 0, 0, 0], ["Sr", "4b", 0.5, 0.5, 0.5], ["Ca", "4c", 0.25, 0.25, 0.25], ["Mo", "4d", 0.75, 0.75, 0.75], ["O", "24g", 0.5209, 0.25, 0.25]], "relaxed_in": "r²SCAN", "starting_structure": "a guess, made by putting other elements into another crystal's structure, with its cell estimated from like compounds, by learned potentials and a fit to DFT's volumes"}, "ground_state": {"method": "r²SCAN", "program": "dft", "energy_above_hull_meV_per_atom": 43, "magnetic_order": "none"}, "notes_on_the_results": {"notes": ["Without the coupling, the valence edge at Γ is a threefold level. With it, the edge there is fourfold, counting spins, and a twofold level lies 18 meV lower, which is the split-off energy.", "Without the coupling, the conduction edge isn't a threefold level that lies clear of the other bands, so it gets no split-off energy.", "Spins at the valence edge: the band's two branches lie within 1 meV of each other. At Γ the level is fourfold, or nearly, so no one linear coefficient describes it.", "Spins at the conduction edge: the band's two branches lie within 1 meV of each other. Near X they have no splitting that is linear in k, or one with a coefficient under 0.05 eV Å."]}, "run_times": {"this_property": ["r²SCAN+SOC single point with band energies (10 atoms, 4×4×4 k-mesh, with a search for the band edges over many further k-points): 51 s on 16 vCPUs (Intel Xeon)."]}}